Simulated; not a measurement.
{"formula": "SrHgO2", "space_group": "R-3m", "property": "refractive index and optical absorption", "method": {"name": "r²SCAN by independent particles, moved to HSE06's gap, without excitons, local fields, phonons or spin–orbit coupling", "program": "dft", "known_error": "In our tests on 54 crystals with direct gaps over 1.2 eV, it missed the refractive index measured below the gap by 3% on average, while Abbe numbers were about a quarter too high, and absorption near the edge was often only half the measured."}, "notes": ["If p, d or f levels of Hg form a band edge, spin–orbit coupling mixes them, which can brighten a weak or forbidden transition, though not one that parity forbids, and can shrink the spread between polarisations.", "The onsets share the error of HSE06's gap. In our tests on 150 semiconductors to which it gave 1 to 4 eV, HSE06 missed the measured gap by 0.3 eV on average, and was up to about 1 eV too narrow in ionic ones.", "Coordinates of k are in the reciprocal axes of the conventional cell.", "The remaining notes are on the crystal's structure and ground state.", "A measured crystal that otherwise matches it is reported with a distortion to a lower symmetry, which the calculated one lacks.", "The gap in r²SCAN is typically 20 to 30% too narrow, by our tests."], "caution": "Some of these results are doubtful; see the notes after them.", "structure": {"cell": {"a": 3.834, "c": 19.059}, "sites": [["Sr", "3a", 0, 0, 0], ["Hg", "3b", 0, 0, 0.5], ["O", "6c", 0, 0, 0.3969]], "relaxed_in": "r²SCAN", "starting_structure": "a measured one from the Crystallography Open Database"}, "values": {"refractive_index_at_long_wavelengths": 1.91, "electronic_permittivity": 3.66, "refractive_index_at_589_nm": 1.97, "refractive_index_at_589_nm_by_polarisation": {"across c": 1.84, "along c": 2.2}, "birefringence_at_long_wavelengths": 0.319, "birefringence_at_589_nm": 0.359, "abbe_number": 24, "onset_of_direct_absorption_at_1_per_μm_eV": 4.38, "onset_above_band_gap_eV": 0.4, "onset_of_direct_absorption_at_10_per_μm_eV": 4.57, "direct_absorption_at_589_nm_per_μm": 0, "efficiency_of_an_ideal_solar_cell_0.5_μm_thick_by_direct_absorption_percent": 0.0}, "ground_state": {"method": "r²SCAN", "program": "dft", "energy_above_hull_meV_per_atom": 0, "magnetic_order": "none"}, "notes_on_the_results": {"notes": ["Every transition is moved up by 0.93 eV, which makes the least direct gap 4.23 eV, as in HSE06. The band gap in HSE06 is 3.97 eV, and without phonons nothing is absorbed between the two.", "The transition across r²SCAN's least direct gap, at the zone-boundary point k = (0.5, 0, 0.5), is forbidden or nearly so: its Kane energy 2|p|²/m is under 0.01 eV. The first transition at that point whose mean Kane energy is 1 eV or more lies 2.39 eV higher.", "Some polarisation reaches 1 per μm at 4.36 eV, and at 4.47 eV all of them do, a spread of 0.10 eV. By axis, it is first reached at 4.47 eV across c and 4.36 eV along c.", "Up to 11 eV, the mean ε₂, smoothed, has peaks of 3.4 at 5.1 eV, 3.4 at 5.9 eV, 5.4 at 7.3 eV and 5.1 at 7.9 eV.", "Spin–orbit coupling, which is left out, narrows the least direct gap by 0.06 eV, and may move the onsets by as much.", "The remaining notes are on the crystal's structure and ground state.", "The crystal's relaxation began in space group P3_221 with 12 atoms in the primitive cell, and ended within 0.03 Å of the higher symmetry of space group R-3m."]}, "run_times": {"this_property": ["HSE06 single point with band energies (4 atoms, 108 k-points, bands at 5 k-points): 7 s on 16 vCPUs (AMD EPYC).", "r²SCAN single point with independent-particle optics, 2 runs (4 atoms, 256 k-points): 5 s (1 k-point for the optics, 14 empty bands) and 39 s (22 empty bands) on 4 vCPUs (AMD EPYC).", "Together these used 4.8 vCPU-minutes."]}}